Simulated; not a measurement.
{"formula": "Sr2Pd3AgIn4", "space_group": "P-4m2", "property": "orbital make-up of the electronic states", "method": {"name": "r²SCAN, with Löwdin's projections of the states", "program": "our DFT code", "known_error": "In our tests on 61 crystals, our DFT code and VASP agreed within 0.05 eV on a centre and 1 point on a share nine times in ten, but another choice of orbitals often changes a share by 10 to 60% of itself, and typically moves a centre by 0.1 eV, or by 0.3 for an early metal's d and 0.7 for a metal's p."}, "notes": ["Our DFT code projects the states on free atoms' orbitals, made orthogonal by Löwdin's method, and our own script averages over energy, so counts and shares are approximate.", "A shell's centre is the mean energy of the middle 80% of its filled states, over all its element's atoms, and its marks are the means around their 10% and 90% points. Its count includes its share of the bonds, so a formally empty shell has one too.", "Energies are from the Fermi level, and states are counted down to −12 eV, or −17 for In 5s and In 5p. A shell may have gaps between its marks, so its centre is a mean and needn't be a level. Weight in a distant band can pull a mark far out, and the centre too.", "Densities of states are of both spins, and are converged to about 5%, except beside narrow peaks and in dips. Those at the Fermi level are averaged over about 0.1 eV, so beside a steep edge they take in its tail.", "The rest of the states lies in shells that aren't named, such as most elements' outer s, or in no orbital, as between the atoms. Most metals' empty p shells aren't projected on, so their neighbours' counts and shares take in part of that weight.", "The empty d shell of Sr is projected on for the shares, and not for the counts.", "The d shell of Sr is wide enough to take in part of the neighbours' states, so its weight at the Fermi level can be too high.", "These states are calculated without spin–orbit coupling, which would split In 5p."], "structure": {"cell": {"a": 4.82, "c": 10.315}, "sites": [["Sr", "2g", 0, 0.5, 0.2408], ["Pd", "1a", 0, 0, 0], ["Pd", "2g", 0, 0.5, 0.6207], ["Ag", "1b", 0.5, 0.5, 0], ["In", "1c", 0.5, 0.5, 0.5], ["In", "1d", 0, 0, 0.5], ["In", "2g", 0, 0.5, 0.8761]], "relaxed_in": "r²SCAN", "starting_structure": "a calculated one from the Alexandria database"}, "values": {"filled_shells": {"Pd 4d": {"electrons_per_atom": 9.4, "centre_eV": -3.0, "lower_mark_eV": -4.0, "upper_mark_eV": -2.1}, "Ag 4d": {"electrons_per_atom": 9.8, "centre_eV": -5.29, "lower_mark_eV": -6.0, "upper_mark_eV": -4.5}, "In 5s": {"electrons_per_atom": 1.3, "centre_eV": -5.63, "lower_mark_eV": -7.4, "upper_mark_eV": -1.4}, "In 5p": {"electrons_per_atom": 2.3, "centre_eV": -2.37, "lower_mark_eV": -5.4, "upper_mark_eV": -0.3}}, "states_at_the_fermi_level_per_eV_per_atom": 0.49, "mean_states_per_eV_per_atom_in_ranges_from_the_fermi_level": {"−1.5 to 0 eV": 0.44, "−0.3 to 0 eV": 0.46, "0 to 0.3 eV": 0.44, "0 to 1.5 eV": 0.44}, "shares_at_the_fermi_level_percent": {"In 5p": 51, "Sr 4d": 20, "Pd 4d": 13, "In 5s": 6, "Ag 4d": 1, "the rest": 8}, "states_at_the_fermi_level_per_eV_per_atom_of_its_element": {"Sr 4d": 0.49, "Pd 4d": 0.21, "Ag 4d": 0.059, "In 5s": 0.077, "In 5p": 0.63}}, "ground_state": {"method": "r²SCAN", "program": "our DFT code", "energy_above_hull_meV_per_atom": 38, "magnetic_order": "none"}, "notes_on_the_results": {"notes": ["Within 1.5 eV of the Fermi level the density of states, per eV and atom and averaged over about 0.1 eV, is highest (0.53) at +0.45 eV. Within 1.5 eV of the Fermi level it is lowest (0.35) at −0.95 eV."]}, "run_times": {"this_property": ["Our DFT code, r²SCAN single point with density of states, 2 runs (10 atoms, 256 k-points, 1,372-point k-mesh for the density of states): 44 to 45 s each on 16 vCPUs (AMD EPYC).", "Of these, the runs added for the analysis of the shells (methods run: r²SCAN) used 12 vCPU-minutes.", "Of these, the runs added for the analysis of the Fermi level (methods run: r²SCAN) used 12 vCPU-minutes.", "A calculation may also rest on runs that weren't added for it."]}}